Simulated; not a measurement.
{"formula": "Ta", "space_group": "Im-3m", "property": "the elastic constants, and the bulk, shear and Young's moduli", "method": {"name": "small strains, starting from the crystal as relaxed in r²SCAN+D4", "program": "our DFT code", "run_in": "r²SCAN+D4", "as_run": ["Our DFT code strained the relaxed crystal, in r²SCAN+D4."], "in_general": "The cell is strained slightly along each independent direction, its atoms are relaxed, and the elastic constants are read from the stresses, in the ground state's own method and magnetic order. The moduli are Hill's means for a dense polycrystal at 0 K. They say how a perfect crystal gives at first, and nothing of when it yields or breaks. Our DFT code, VASP or ABINIT gives the forces and stresses, and our own scripts fit the constants to them. Outside our DFT code they also relax the atoms, and they correct VASP's stress for its cutoff."}, "notes": ["Our DFT code strained the relaxed crystal, in r²SCAN+D4."], "values": {"bulk_modulus_in_GPa": 205, "shear_modulus_in_GPa": 67, "Young's_modulus_in_GPa": 182}, "structure": {"cell": {"a": 3.301}, "sites": [["Ta", "2a", 0, 0, 0]], "relaxed_in": "r²SCAN+D4", "starting_structure": "a measured one from the Crystallography Open Database"}, "notes_on_the_results": {"notes": ["Elastic constants in GPa (atoms relaxed under strains of about 2%): C₁₁ = 278, C₁₂ = 169, C₄₄ = 77.4.", "A polycrystal, by Hill's mean: bulk modulus 205 GPa, shear modulus 67.2 GPa, Young's modulus 182 GPa, Poisson's ratio 0.35.", "A scan of these strained cells with the program dftd4 found no sharp step in D4."]}, "run_times": {"this_calculation": ["Our DFT code, r²SCAN+D4 relaxation in a fixed cell for the elastic constants, 2 runs (1 atom, 28×28×28 k-mesh, 1 step): 5 to 7 s each on 16 vCPUs (AMD EPYC).", "Our DFT code, r²SCAN+D4 relaxation in a fixed cell for the elastic constants (1 atom, 28×28×28 k-mesh, 1 step): 4 s on 4 vCPUs (Intel Xeon).", "dftd4, D4 dispersion coefficients under strain (1 atom): 1 s on 4 vCPUs (AMD EPYC).", "Together these used 3.5 vCPU-minutes."]}}